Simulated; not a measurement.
{"formula": "Cs2SnS3", "space_group": "C2/m", "property": "Mössbauer parameters", "of": {"nucleus": "119Sn"}, "method": {"name": "r²SCAN+rVV10", "program": "dft", "known_error": "In our tests its isomer shifts missed 27 measured ones by 0.12 mm/s on average, and its splittings were typically a quarter off, and too large for tin(II)."}, "notes": ["The parameters are for atoms at rest. Velocities are for the γ ray of 23.87 keV. The splitting has the sign of eQVzz, for the excited level's tabulated quadrupole moment Q of −132 mb (Stone, IAEA, INDC(NDS)-0833, 2021).", "The isomer shift is against CaSnO₃ or SnO₂, from the density at the nucleus by a straight line that is fitted to the measured shifts of 27 sites. How well it ranks similar crystals hasn't been tested.", "Spin–orbit coupling is left out, which can move the gradients at and beside Sn. In our tests it moved some heavy elements' by next to nothing, and Bi's in Bi₂Se₃ by over half.", "Where the asymmetry is near 1, the signs and Vzz's axis say little.", "The remaining notes are on the crystal's structure and ground state.", "The gap in r²SCAN+rVV10 is typically 20 to 30% too narrow, by our tests."], "structure": {"cell": {"a": 14.172, "b": 7.244, "c": 10.157, "beta": 124.76}, "sites": [["Cs", "4i", 0.0808, 0, 0.3609], ["Cs", "4i", 0.307, 0, 0.1848], ["Sn", "4i", 0.3787, 0, 0.811], ["S", "4g", 0, 0.25, 0], ["S", "4i", 0.1995, 0, 0.7726], ["S", "4i", 0.3862, 0, 0.5869]], "relaxed_in": "r²SCAN+rVV10", "starting_structure": "a calculated one, made by putting other elements into a structure from the Materials Project or the Crystallography Open Database and relaxing it with the learned potential PET-OMat"}, "values": {"sites": {"Sn": {"isomer_shift_mm_per_s": 1.3, "quadrupole_splitting_mm_per_s": 1.36, "Vzz_1e21_V_per_m2": -14.6, "asymmetry": 0.89, "Vzz_axis": "at 29° to its shortest bond (to S)"}}}, "ground_state": {"method": "r²SCAN+rVV10", "program": "dft", "energy_above_hull_meV_per_atom": 0, "magnetic_order": "none"}, "notes_on_the_results": {"notes": ["By Löwdin's projections, Sn's valence shell holds 1.14 s and 2.00 p electrons, of which the p orbital along the axis of Vzz holds 0.70 electrons, and the two across it 0.65 each on average. These counts move charge from anions to cations, so they compare only between sites with like neighbours, and to about 0.03 electron. In our tests an imbalance of under 0.2 electron followed the gradient poorly. In a few test crystals an s electron was worth about +3.6 mm/s of shift, and a p electron −0.4."]}, "run_times": {"this_property": ["r²SCAN+rVV10 single point with electric field gradients (12 atoms, 100 k-points): 11 s on 16 vCPUs (Intel Xeon).", "r²SCAN+rVV10 single point (12 atoms, 100 k-points): 14 s on 16 vCPUs (Intel Xeon).", "Together these used 6.7 vCPU-minutes."]}}